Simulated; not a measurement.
{"formula": "Nb2Rh2GaBi", "space_group": "I-42d", "property": "relaxed structure and formation energy", "method": {"name": "r²SCAN", "program": "dft", "known_error": "On alloys and other crystals with few anions or none in our tests, it missed measured formation enthalpies by 0.05 eV per atom and volumes by 1.5% on average. Its competing phases and elements may have used any of our builds. Put on one zero, their energies agreed within 0.13 meV per atom in nine of ten, but about one magnetic run in fifty ended in another state."}, "notes": ["A learned potential took the relaxation's first steps, and DFT finished it. No distortion of lower symmetry was looked for, except any that an order of spins or orbitals brings, so the crystal may be unstable against one.", "The values with spin–orbit coupling rest on a further run, with no atom moved. All the others leave it out. In our tests on four compounds of Pb, formation energies lay 0.12 eV per atom below measured enthalpies on average without the coupling, and 0.03 below with it.", "The hull is built from a list of measured and predicted phases of these elements, in the same method. Most of those were relaxed by a learned potential and then loosely by DFT, which in a few left the potential's cell as it was.", "In our tests the cohesive energies of 22 transition metals missed by 0.4 eV per atom on average, and a compound carries its elements' errors in proportion.", "Without spin–orbit coupling, which lowers free atoms of Tl, Pb, Bi and Po, the cohesive energy is too high.", "Our list of phases has no other structure of this formula, so none was compared.", "In an intermetallic compound, boride, carbide or silicide of a transition metal, the gap in r²SCAN can be too wide as well as too narrow."], "caution": "Some of these results are doubtful; see the notes after them.", "values": {"formation_energy_eV_per_atom": -0.432, "energy_above_hull_meV_per_atom": 49, "cohesive_energy_eV_per_atom": 5.24, "band_gap_eV": 0.67, "gap_is_direct": true, "least_direct_gap_eV": 0.67, "density_g_per_cm3": 9.68, "volume_Å3_per_atom": 19.16, "magnetic_order": "none", "formation_energy_with_spin_orbit_eV_per_atom": -0.408, "band_gap_with_spin_orbit_eV": 0.64, "least_direct_gap_with_spin_orbit_eV": 0.64, "dimensions_of_bonding": 3, "is_polar": false, "nearest_neighbours_Å": {"Nb–Rh": 2.55, "Rh–Ga": 2.6, "Rh–Bi": 2.7}, "neighbours": {"Nb": "4 Rh (2 at 2.55 and 2 at 2.76 Å), 3 Ga (1 at 2.96 and 2 at 3.07 Å) and 3 Bi (2 at 3.07 and 1 at 3.15 Å)", "Rh": "4 Nb (2 at 2.55 and 2 at 2.76 Å), 2 Ga at 2.60 Å and 2 Bi at 2.70 Å", "Ga": "4 Rh at 2.60 Å and 6 Nb (2 at 2.96 and 4 at 3.07 Å)", "Bi": "4 Rh at 2.70 Å and 6 Nb (4 at 3.07 and 2 at 3.15 Å)"}, "lowest_mixture_of_other_formulas": [{"formula": "Rh2NbGa", "space_group": "I4/mmm", "share_of_atoms": 0.564, "formation_energy_eV_per_atom": -0.687, "structure_is_from": "Alexandria"}, {"formula": "Nb3Rh", "space_group": "Pm-3n", "share_of_atoms": 0.205, "formation_energy_eV_per_atom": -0.315, "structure_is_from": "the Materials Project"}, {"formula": "Bi", "share_of_atoms": 0.167}, {"formula": "Nb3Ga2", "space_group": "P4/mbm", "share_of_atoms": 0.064, "formation_energy_eV_per_atom": -0.449, "structure_is_from": "the Materials Project"}], "energy_above_that_mixture_meV_per_atom": 49}, "structure": {"cell": {"a": 6.135, "c": 12.218}, "sites": [["Nb", "8c", 0, 0, 0.2425], ["Rh", "8d", 0.2362, 0.25, 0.125], ["Ga", "4a", 0, 0, 0], ["Bi", "4b", 0, 0, 0.5]], "relaxed_in": "r²SCAN", "before_relaxation": {"source": "a calculated one from the Open Quantum Materials Database", "space_group": "I-42d", "cell": {"a": 6.176, "c": 12.307}, "sites": [["Nb", "8c", 0, 0, 0.2429], ["Rh", "8d", 0.2364, 0.25, 0.125], ["Ga", "4a", 0, 0, 0], ["Bi", "4b", 0, 0, 0.5]]}}, "notes_on_the_results": {"notes": ["With a gap as narrow as this crystal's, r²SCAN can put the wrong valley lowest, as it does in Ge.", "The formation energy is relative to bcc Nb, fcc Rh, α-Ga and rhombohedral Bi.", "No moments survive from a start with parallel spins.", "The band gap is direct, at Γ.", "Spin–orbit coupling changes the gap by at most a third, and on average narrows the direct gaps by under a third of the least one, so the bands are taken not to be inverted by it."]}, "run_times": {"relaxation_and_ground_state": ["The learned potential PET-MAD, first guess at the structure, which DFT may not use (12 atoms): 11 s on 4 vCPUs (AMD EPYC).", "r²SCAN single point, 4 runs (12 atoms): from 11 s (75 k-points) to 15 s (200 k-points) on 4 vCPUs (AMD EPYC), summing to 52 s.", "r²SCAN relaxation (12 atoms, 75 k-points, 6 steps): 22 s on 4 vCPUs (AMD EPYC).", "r²SCAN single point with band energies (12 atoms, 5×5×5 k-mesh, bands at 70 k-points): 13 s on 16 vCPUs (AMD EPYC).", "r²SCAN single point with band energies (12 atoms, 5×5×5 k-mesh, bands at 3 k-points): 15 s on 4 vCPUs (AMD EPYC).", "r²SCAN+SOC single point with band energies, 2 runs (12 atoms, 75 k-points): 14 s (bands at 9 k-points) and 21 s (with a search for the band edges over many further k-points) on 16 vCPUs (AMD EPYC).", "Together these used 19 vCPU-minutes."]}}